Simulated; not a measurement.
{"formula": "Ta5Ru6Ga", "space_group": "Immm", "property": "Mössbauer parameters", "of": {"nucleus": "99Ru"}, "method": {"name": "r²SCAN", "program": "dft", "known_error": "In our tests its isomer shifts missed 11 measured ones by 0.06 mm/s on average, of a range of 1.9."}, "notes": ["The parameters are for atoms at rest. Velocities are for the γ ray of 89.4 keV. The coupling is eQVzz, for the excited level's tabulated quadrupole moment Q of +231 mb (Stone, IAEA, INDC(NDS)-0833, 2021). A site's number counts its element's sites in the structure's order.", "The isomer shift is against Ru metal, from the density at the nucleus by a straight line that is fitted to the measured shifts of 11 sites. Four of those are complex ions, which we calculated in salts of our own choice. We haven't compared this nucleus's calculated couplings with measured ones.", "Spin–orbit coupling is left out, which can move the gradients at and beside Ta. In our tests it moved some heavy elements' by next to nothing, and Bi's in Bi₂Se₃ by over half."], "values": {"sites": {"Ru1": {"isomer_shift_mm_per_s": -0.24, "quadrupole_coupling_mm_per_s": -0.19, "Vzz_1e21_V_per_m2": -2.44, "asymmetry": 0.78, "Vzz_axis": "along b"}, "Ru2": {"isomer_shift_mm_per_s": -0.08, "quadrupole_coupling_mm_per_s": -0.1, "Vzz_1e21_V_per_m2": -1.23, "asymmetry": 0.19, "Vzz_axis": "at 15° to its shortest bond (to Ga)"}}, "mean_isomer_shift_mm_per_s": -0.13}, "structure": {"cell": {"a": 4.426, "b": 6.111, "c": 13.594}, "sites": [["Ta", "2a", 0, 0, 0], ["Ta", "4i", 0, 0, 0.3334], ["Ta", "4j", 0.5, 0, 0.1709], ["Ru", "4h", 0, 0.2502, 0.5], ["Ru", "8l", 0, 0.2509, 0.1581], ["Ga", "2d", 0.5, 0, 0.5]], "relaxed_in": "r²SCAN", "starting_structure": "a calculated one from the Alexandria database"}, "ground_state": {"method": "r²SCAN", "program": "dft", "energy_above_hull_meV_per_atom": 74, "magnetic_order": "none"}, "notes_on_the_results": {"notes": ["By Löwdin's projections, Ru1's d orbitals hold 7.39 electrons, and dxy + dx²−y² − (dxz + dyz)/2 − dz² is −0.03, with z along the axis of Vzz; Ru2's d orbitals hold 7.36 electrons, and dxy + dx²−y² − (dxz + dyz)/2 − dz² is −0.02, with z along the axis of Vzz. These counts move charge from anions to cations, so they compare only between sites with like neighbours, and to about 0.03 electron. A positive imbalance makes Vzz more positive, but uneven p orbitals, which aren't counted, often outweigh it."]}, "run_times": {"this_property": ["r²SCAN single point with electric field gradients (12 atoms, 1,125 k-points): 13 s on 16 vCPUs (AMD EPYC).", "r²SCAN single point with electric field gradients (12 atoms, 480 k-points): 53 s on 4 vCPUs (Intel Xeon).", "r²SCAN single point (12 atoms, 480 k-points): 73 s on 4 vCPUs (Intel Xeon).", "Together these used 12 vCPU-minutes."]}}